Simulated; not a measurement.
{"formula": "TiBe12", "space_group": "I4/mmm", "property": "relaxed structure and ground state", "method": {"name": "BLYP", "program": "dft", "in_general": "The crystal is relaxed with density functional theory in a plane-wave PAW code, using BLYP, a GGA functional, with spin. DFT starts from a learned potential's guess (PET-MAD or PET-OMat) where that lies near the starting structure, and from the starting structure too where the guess goes far. A few collinear magnetic orders are tried wherever a moment survives, and the relaxation keeps the starting symmetry unless such an order lowers it. All this is at 0 K, for perfectly ordered crystals, without zero-point energy, spin–orbit coupling, a Hubbard U or long-range dispersion forces."}, "structure": {"cell": {"a": 7.335, "c": 4.166}, "sites": [["Ti", "2a", 0, 0, 0], ["Be", "8f", 0.25, 0.25, 0.25], ["Be", "8i", 0.3505, 0, 0], ["Be", "8j", 0.2814, 0.5, 0]], "relaxed_in": "BLYP", "starting_structure": "a calculated one from the Materials Project", "before_relaxation": {"space_group": "I4/mmm", "cell": {"a": 7.325, "c": 4.164}, "sites": [["Ti", "2a", 0, 0, 0], ["Be", "8f", 0.25, 0.25, 0.25], ["Be", "8i", 0.3508, 0, 0], ["Be", "8j", 0.2829, 0.5, 0]]}}, "values": {"volume_Å3_per_atom": 8.62, "density_g_per_cm3": 2.31, "formation_energy_eV_per_atom": -0.145, "band_gap_eV": 0.0, "magnetic_order": "none"}, "notes_on_the_results": {"notes": ["Relaxed TiBe₁₂: space group I4/mmm, 13 atoms in the primitive cell, 8.62 Å³ per atom, 2.31 g/cm³", "Neighbours: Ti has 20 Be (4 at 2.57, 8 at 2.63 and 8 at 2.79 Å). Be1 has 10 Be (2 at 2.08, 4 at 2.12 and 4 at 2.23 Å) and 2 Ti at 2.79 Å [icosahedron]. Be2 has 13 Be at 2.19 to 2.60 Å and 1 Ti at 2.57 Å. Be3 has 10 Be at 2.12 to 2.34 Å and 2 Ti at 2.63 Å [distorted icosahedron].", "Formation energy: −0.145 eV per atom, from hcp Ti (space group P6_3/mmc) and hcp Be (space group P6_3/mmc).", "Magnetism: no moments. No lower state came from starting with parallel or opposed spins.", "Band gap (BLYP): none, so it is a metal. The density of states at the Fermi level, averaged over about 0.1 eV, is 0.24 per eV per atom."]}, "run_times": {"this_calculation": ["BLYP single point, 7 runs: from 3 s (13 atoms, 360 k-points, light settings) to 25 s (13 atoms, 320 k-points, spin-polarised, light settings) on 4 vCPUs, summing to 85 s.", "BLYP single point, 2 runs (26 atoms, spin-polarised, light settings): 5 s (180 k-points) and 5 s (160 k-points) on 16 vCPUs (AMD EPYC).", "BLYP relaxation (13 atoms, 360 k-points, 6 steps): 23 s on 4 vCPUs (Intel Xeon).", "BLYP relaxation (13 atoms, 768 k-points, 4 steps): 5 s on 16 vCPUs (AMD EPYC).", "BLYP single point with band energies (13 atoms, 384 k-points, bands at 195 k-points): 6 s on 4 vCPUs (AMD EPYC).", "Together these used 12 vCPU-minutes."]}}